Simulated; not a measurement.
{"formula": "SrAgGe", "space_group": "Imm2", "property": "electric field gradients and quadrupole couplings", "method": {"name": "r²SCAN", "program": "dft", "known_error": "In our tests on 74 crystals, 83 quadrupole couplings of various elements lay typically 10% from the measured ones, and within 25% four times in five, though small ones can be far off."}, "notes": ["The gradients are for atoms at rest. Vzz is the tensor's principal value of largest size. A coupling is the size of eQVzz/h, for the isotope's tabulated quadrupole moment Q (Stone, IAEA, INDC(NDS)-0833, 2021). A site's number counts its element's sites in the structure's order."], "caution": "Some of these results are doubtful; see the notes after them.", "values": {"sites": {"Sr1": {"Vzz_1e21_V_per_m2": 1.75, "asymmetry": 0.61, "isotope": "87Sr", "quadrupole_coupling_size_MHz": 12.9, "highest_NQR_line_MHz": 2.08}, "Sr2": {"Vzz_1e21_V_per_m2": 1.49, "asymmetry": 0.6, "isotope": "87Sr", "quadrupole_coupling_size_MHz": 11.0, "highest_NQR_line_MHz": 1.77}, "Ag": {"Vzz_1e21_V_per_m2": 18.6, "asymmetry": 0.13}, "Ge": {"Vzz_1e21_V_per_m2": 10.4, "asymmetry": 0.0, "Vzz_axis": "towards a neighbouring Ge", "isotope": "73Ge", "quadrupole_coupling_size_MHz": 49.3, "highest_NQR_line_MHz": 8.22}}}, "structure": {"cell": {"a": 4.735, "b": 7.444, "c": 8.129}, "sites": [["Sr", "2a", 0, 0, 0], ["Sr", "2b", 0, 0.5, 0.0699], ["Ag", "4d", 0, 0.2147, 0.3705], ["Ge", "4d", 0, 0.3132, 0.7034]], "relaxed_in": "r²SCAN", "starting_structure": "a guess, made by putting other elements into another crystal's structure, and relaxing or resizing it with learned potentials"}, "ground_state": {"method": "r²SCAN", "program": "dft", "energy_above_hull_meV_per_atom": 4, "magnetic_order": "none"}, "notes_on_the_results": {"notes": ["Among the atoms of Ge, Vzz lies along 2 different directions.", "By Löwdin's projections, Ge's p orbital along the axis of Vzz holds 0.87 electrons, and the two across it 1.15 each on average. These counts move charge from anions to cations, so they compare only between sites with like neighbours, and to about 0.03 electron. In our tests such counts followed large changes of a gradient, but not always those of about 10%.", "At Sr1, Sr2 and Ag, a coarser mesh of k-points may change the gradient by up to a quarter, or by 0.04 × 10²¹ V/m² where it is small."]}, "run_times": {"this_property": ["r²SCAN single point with electric field gradients, 2 runs (6 atoms): 14 s (1,440 k-points) and 23 s (2,880 k-points) on 16 vCPUs (AMD EPYC).", "r²SCAN single point (6 atoms, 648 k-points): 31 s on 4 vCPUs (AMD EPYC).", "Together these used 12 vCPU-minutes."]}}